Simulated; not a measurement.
{"formula": "V2WAl", "space_group": "P4/mmm", "property": "magnetic ground state among collinear orders", "method": {"name": "r²SCAN", "program": "dft", "known_error": "On metals of V to Ni other than oxides and halides in our tests, it told rightly whether a magnet has a net moment or is an antiferromagnet in 82 of 96, made strong magnets' net moments 14% too large on average, and gave moments to 13 of 22 that have no magnetic order. Its competing phases and elements may have used any of our builds. Put on one zero, their energies agreed within 0.13 meV per atom in nine of ten, but about one magnetic run in fifty ended in another state."}, "notes": ["The moments are spins alone, and a site's is that within a sphere whose radius is about 0.4 of its atom's shortest bond.", "The values with spin–orbit coupling rest on a further run, with no atom moved and the spins started along c. All the others leave it out.", "Plain r²SCAN's moments in the antiferromagnetic metals that we tested were about right where the measured ones are large, but 1 to 2 μB too high where those are about 2 μB or less. Plain r²SCAN also gives moments, small or large, to many metals that have no magnetic order."], "caution": "Some of these results are doubtful; see the notes after them.", "values": {"magnetic_order": "antiferromagnetic", "kind_of_order_is_decided_in_this_method": true, "net_moment_μB_per_formula_unit": 0.0, "site_moments_μB": {"V": [1.08, -1.08]}, "with_spin_orbit": {"sizes_of_spin_moments_μB": {"V": 1.07}}, "without_it_on_the_same_k_points": {"sizes_of_spin_moments_μB": {"V": 1.08}}, "list_of_orders": [{"order": "the ground state's order (spins opposed in all of the V–V pairs at 2.86 Å and all at 3.02 Å)", "energy_meV_per_magnetic_atom": -39}, {"order": "spins opposed in all of the V–W pairs at 2.65 Å, none of the V–V pairs at 2.86 Å and all at 3.02 Å (0.6 μB on V and 0.2 μB on W)", "energy_meV_per_magnetic_atom": -7.6}, {"order": "parallel spins (0.4 μB on V and 0.2 μB on W)", "energy_meV_per_magnetic_atom": 0}]}, "structure": {"cell": {"a": 3.148, "c": 5.883}, "sites": [["V", "2g", 0, 0, 0.2432], ["W", "1c", 0.5, 0.5, 0], ["Al", "1d", 0.5, 0.5, 0.5]], "relaxed_in": "r²SCAN", "starting_structure": "a calculated one from the Alexandria database"}, "ground_state": {"method": "r²SCAN", "program": "dft", "energy_above_hull_meV_per_atom": 59}, "notes_on_the_results": {"notes": ["By their coarse meshes of k-points, the list's energies can be several meV off.", "Spins are opposed in all of the V–V pairs at 2.86 Å and in all at 3.02 Å. The spins form alternating (001) layers, 2.9 to 3.0 Å apart.", "This is the lowest state found from 20 collinear starts. The list's distances and energies, per V, are from rougher runs with fewer k-points, on one structure close to the final one. With the two compared states relaxed and with the full k-points, this state lies 30 meV per V below parallel spins. The list leaves out further states, from +0.4 up."]}}